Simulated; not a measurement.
{"material": "amorphous SiO₂/largely crystalline HfO₂ with an oxide layer of 50% Pa and 50% Ta, at 3.6×10¹⁴ cations/cm²", "family": "thinner and thicker dipole layers between amorphous silica and largely crystalline hafnia", "design": {"dopant": "Ta", "codopant": "Pa", "share": 50, "cations": 4}, "added_cations_1e14_per_cm2": {"Pa": 1.81, "Ta": 1.81}, "method": "Learned potentials made this structure. NEP89 quenched the two films, and PET-MAD relaxed them, and then, with every mass set to 25 u, melted the middle of the stack at 5000 K, held it at 3200 K for 4.5 ps, cooled it to 1400 K in 9 ps and then to 100 K, and relaxed it. r²SCAN at 500 eV (PAW, Γ point, dipole correction) then relaxed it for up to 12 steps, towards 0.12 eV/Å. Atoms tagged 0 stayed where the potentials put them, and those tagged 2 moved as one body. The undoped stacks' and crystalline oxides' values were calculated beforehand in the DFT code, with the same PAW files. A threshold shift is the vacuum step of a blank, which is the same stack with a layer of HfO₂, less this stack's. The blank's layer has as many cations as this one. What HSE06 adds to the blank is taken from a blank with eight. No cell was tested for whether bonds still join the silica to the hafnia.", "check_against_measurements": "At this dose the method failed its check. With La, Al and Y, mean shifts from the blank were 0.165 V off, where predicting no shift gives 0.166, though the three came out in the measured order. From the stack with no layer, which wasn't the check's zero, they were 0.05 V off. The measured values were interpolated or scaled from other doses, and the other elements and quantities are unchecked at this one. No measured shift was compared for Pa. Measured with Ta alone, in other stacks: about +0.1 V from a cap of unknown dose (Sato et al., VLSI Symposium 2008).", "limits": "There is no silicon channel, gate metal or fixed charge, and the layer was put at the interface by hand. The potentials have no explicit long-range electrostatics. PET-MAD's energies favour large dipoles more than r²SCAN's do, so it probably exaggerates differences between layers. The slab's free faces can set its gap. The melt's height is fixed by an assumed volume for each oxide, which the added thickness mostly repeats.", "note": "This is one small glass. Its step scatters from glass to glass by 0.6 to 1.2 V, depending on the layer, so only the mean of many is a prediction. A state's shares are as the DFT code divides it among the atoms, and another division would give other shares.", "zero_of_the_shifts": "The blank only adds HfO₂ to HfO₂, which should shift nothing, yet its vacuum step lies 0.21 ± 0.05 V from that of the stack with no layer, for an unknown cause. So the zero of these shifts is unsure by about that much, and those from the blank were mostly more negative than the measured ones.", "threshold_shift_of_all_cells_V": {"mean": -0.216, "standard_error": 0.064, "cells": 125, "mean_from_the_stack_with_no_layer": -0.003}, "r2SCAN": {"vacuum_step_hafnia_less_silica_eV": -1.014, "slab_gap_eV": 2.937, "highest_filled_state_shares": {"O": 0.95, "Si": 0.0, "Hf": 0.05, "Ta": 0.0, "Pa": 0.0}, "lowest_empty_state_shares": {"O": 0.1, "Si": 0.0, "Hf": 0.02, "Ta": 0.01, "Pa": 0.87}, "threshold_shift_V": -0.432, "largest_force_left_eV_per_angstrom": 0.085, "dopants": {"Pa": {"effective_coordination_number": 5.46, "oxygen_bond_angstrom": 2.189, "share_of_its_oxygens_on_Si": 0.0, "share_of_its_oxygens_on_Hf": 1.0}, "Ta": {"effective_coordination_number": 4.81, "oxygen_bond_angstrom": 1.915, "share_of_its_oxygens_on_Si": 0.1, "share_of_its_oxygens_on_Hf": 0.9}}, "Si_O_Si_bridges": 46, "oxygens_on_one_Si": 4, "O_O_bonds": 0}, "structure_from_the_learned_potentials": {"cell_angstrom": [10.5, 10.5, 28.0], "elements": "O Si O O O O Si O O O Si O O Si O O Si Si Si O O Si O O O Si Si O Si O O O Si O O Si Si O O Si O Si O Si O O O O Si Si O O Si O O Si O O Si O O O O O O O Si O O O Si O O O Hf O O O O O Hf O O Hf O O Hf O O O Hf O O O Hf O O O Hf O Hf O O O O O O O O O O O Hf O O Hf Hf Hf O O Hf O O Hf Hf Hf Hf Hf Hf Hf O O O Hf Hf Hf O O O O O O Hf O O O Ta O O O O O O Ta O Pa Pa O", "tags": "01001000101100110111010010110011010010011000100000010010000101110110111111221222111211221221211221211122211212222211212222212122211111112111121211111111111111", "positions_angstrom": [[7.891, 5.193, 6.276], [9.272, 2.058, 10.48], [6.822, 0.282, 8.005], [1.609, 0.13, 7.956], [2.044, 1.552, 10.18], [0.536, 1.276, 5.834], [8.693, 3.921, 6.94], [8.406, 7.182, 7.977], [3.387, 9.438, 12.324], [0.491, 7.145, 7.869], [8.762, 4.758, 10.018], [7.837, 1.847, 9.79], [2.058, 3.404, 5.326], [9.74, 7.282, 8.916], [9.556, 6.155, 10.06], [7.11, 8.878, 9.808], [4.563, 2.6, 8.214], [2.128, 6.719, 11.061], [3.614, 4.7, 12.709], [7.254, 4.865, 10.556], [5.439, 8.671, 7.709], [10.18, 8.631, 11.358], [3.94, 5.146, 5.187], [1.858, 6.798, 5.596], [2.254, 5.544, 9.859], [4.308, 0.776, 5.886], [5.924, 5.679, 10.98], [1.766, 1.571, 13.686], [6.03, 9.64, 8.859], [7.02, 7.79, 5.803], [6.054, 9.6, 12.076], [4.253, 1.233, 11.755], [7.302, 1.797, 8.272], [9.973, 8.66, 9.733], [4.41, 7.724, 5.441], [0.564, 7.515, 6.273], [7.092, 8.535, 11.398], [9.622, 7.086, 5.645], [4.414, 2.258, 5.137], [3.297, 2.258, 10.934], [9.176, 1.388, 11.932], [1.221, 1.483, 8.758], [6.127, 2.892, 8.312], [3.434, 6.524, 5.923], [5.126, 4.87, 12.138], [3.928, 3.719, 7.26], [5.436, 10.142, 5.528], [4.317, 1.161, 7.477], [8.194, 6.815, 6.396], [3.628, 3.622, 5.671], [8.135, 2.38, 6.988], [2.785, 6.071, 12.406], [0.884, 2.815, 6.255], [3.536, 6.479, 7.533], [10.214, 1.446, 9.32], [1.424, 10.497, 6.334], [8.848, 4.271, 8.5], [2.868, 0.084, 5.598], [5.616, 8.594, 6.092], [9.567, 3.622, 10.837], [0.703, 9.109, 6.015], [8.276, 8.95, 15.678], [2.913, 3.444, 11.963], [4.824, 10.084, 9.87], [10.112, 3.799, 6.166], [4.09, 2.892, 9.7], [3.521, 6.379, 9.146], [1.507, 2.741, 7.771], [4.987, 5.873, 9.659], [6.429, 7.074, 11.629], [4.604, 10.143, 11.514], [3.134, 7.679, 10.129], [9.995, 8.495, 18.313], [8.806, 3.494, 17.32], [10.116, 0.602, 21.334], [8.368, 9.986, 21.047], [6.422, 3.052, 18.152], [6.616, 9.664, 22.858], [8.367, 7.262, 20.855], [8.364, 2.013, 20.847], [7.06, 7.328, 15.927], [9.902, 0.811, 14.766], [3.205, 7.603, 15.398], [4.865, 8.516, 22.436], [8.736, 6.321, 16.901], [0.435, 9.866, 12.025], [1.365, 8.518, 22.439], [1.364, 4.74, 21.049], [3.121, 0.895, 19.257], [4.865, 9.987, 21.044], [8.365, 3.264, 22.433], [10.084, 5.968, 19.16], [8.366, 4.737, 21.047], [10.072, 1.002, 19.128], [10.397, 4.849, 17.379], [3.116, 1.971, 22.803], [3.12, 7.222, 22.812], [6.633, 7.798, 17.779], [6.615, 5.851, 21.338], [8.168, 0.68, 17.074], [1.824, 10.072, 13.423], [5.917, 2.057, 15.771], [4.863, 4.739, 21.048], [6.612, 7.223, 22.806], [6.614, 1.972, 22.801], [3.534, 4.456, 14.324], [7.188, 0.503, 14.037], [4.862, 7.264, 20.852], [3.005, 6.155, 19.304], [4.863, 2.013, 20.847], [10.112, 1.97, 22.806], [1.365, 9.988, 21.046], [3.115, 0.602, 21.332], [1.362, 7.266, 20.857], [8.633, 8.515, 11.958], [6.589, 0.116, 15.924], [8.367, 8.516, 22.438], [7.028, 3.666, 16.17], [3.114, 9.664, 22.859], [1.362, 2.015, 20.849], [4.864, 3.264, 22.433], [10.117, 9.662, 22.862], [10.113, 7.22, 22.815], [2.889, 5.705, 15.888], [10.115, 5.854, 21.341], [1.395, 1.824, 18.685], [1.364, 3.266, 22.435], [6.617, 0.6, 21.331], [3.114, 5.854, 21.34], [4.913, 1.653, 18.523], [3.114, 0.03, 15.213], [6.727, 5.914, 19.293], [6.631, 0.769, 19.26], [8.436, 7.15, 18.718], [4.906, 6.639, 18.694], [8.202, 1.943, 18.664], [6.614, 4.412, 22.861], [3.775, 8.251, 18.177], [4.373, 5.56, 17.101], [1.337, 6.414, 17.113], [6.578, 5.46, 15.473], [10.114, 4.411, 22.863], [1.609, 7.626, 18.648], [3.113, 4.412, 22.863], [4.929, 0.081, 17.235], [1.799, 9.227, 17.321], [3.688, 9.134, 16.413], [0.85, 3.655, 18.559], [1.029, 1.264, 16.754], [5.553, 8.789, 15.567], [1.336, 4.19, 15.88], [3.349, 2.569, 17.309], [0.756, 9.068, 14.817], [8.626, 1.572, 13.737], [8.206, 3.191, 14.534], [10.194, 9.8, 16.433], [2.492, 2.279, 15.446], [0.756, 7.383, 11.589]]}, "structure_after_r2SCAN": {"cell_angstrom": [10.5, 10.5, 28.0], "elements": "O Si O O O O Si O O O Si O O Si O O Si Si Si O O Si O O O Si Si O Si O O O Si O O Si Si O O Si O Si O Si O O O O Si Si O O Si O O Si O O Si O O O O O O O Si O O O Si O O O Hf O O O O O Hf O O Hf O O Hf O O O Hf O O O Hf O O O Hf O Hf O O O O O O O O O O O Hf O O Hf Hf Hf O O Hf O O Hf Hf Hf Hf Hf Hf Hf O O O Hf Hf Hf O O O O O O Hf O O O Ta O O O O O O Ta O Pa Pa O", "tags": "01001000101100110111010010110011010010011000100000010010000101110110111111221222111211221221211221211122211212222211212222212122211111112111121211111111111111", "positions_angstrom": [[7.891, 5.193, 6.276], [9.293, 2.038, 10.435], [6.822, 0.282, 8.005], [1.609, 0.13, 7.956], [2.01, 1.499, 10.197], [0.536, 1.276, 5.834], [8.693, 3.921, 6.94], [8.406, 7.182, 7.977], [3.407, 9.365, 12.288], [0.491, 7.145, 7.869], [8.804, 4.739, 10.018], [7.831, 1.846, 9.8], [2.058, 3.404, 5.326], [9.74, 7.282, 8.916], [9.586, 6.139, 10.047], [7.129, 8.887, 9.798], [4.563, 2.6, 8.214], [2.18, 6.601, 11.071], [3.696, 4.578, 12.648], [7.304, 4.852, 10.543], [5.439, 8.671, 7.709], [10.206, 8.492, 11.393], [3.94, 5.146, 5.187], [1.858, 6.798, 5.596], [2.303, 5.452, 9.848], [4.308, 0.776, 5.886], [5.95, 5.637, 10.894], [2.199, 1.344, 13.771], [6.03, 9.64, 8.859], [7.02, 7.79, 5.803], [6.077, 9.572, 12.074], [4.293, 1.183, 11.728], [7.302, 1.797, 8.272], [10.016, 8.633, 9.772], [4.41, 7.724, 5.441], [0.564, 7.515, 6.273], [7.09, 8.492, 11.375], [9.622, 7.086, 5.645], [4.414, 2.258, 5.137], [3.29, 2.18, 10.93], [9.379, 1.253, 11.82], [1.221, 1.483, 8.758], [6.127, 2.892, 8.312], [3.434, 6.524, 5.923], [5.162, 4.761, 11.996], [3.928, 3.719, 7.26], [5.436, 10.142, 5.528], [4.317, 1.161, 7.477], [8.194, 6.815, 6.396], [3.628, 3.622, 5.671], [8.135, 2.38, 6.988], [2.838, 5.947, 12.417], [0.884, 2.815, 6.255], [3.536, 6.479, 7.533], [10.188, 1.472, 9.221], [1.424, 10.497, 6.334], [8.848, 4.271, 8.5], [2.868, 0.084, 5.598], [5.616, 8.594, 6.092], [9.596, 3.588, 10.828], [0.703, 9.109, 6.015], [8.83, 8.506, 15.738], [2.895, 3.36, 11.949], [4.816, 10.042, 9.862], [10.112, 3.799, 6.166], [4.061, 2.834, 9.693], [3.546, 6.319, 9.133], [1.507, 2.741, 7.771], [5.039, 5.82, 9.56], [6.378, 7.049, 11.558], [4.621, 10.091, 11.504], [3.174, 7.587, 10.158], [10.559, 8.065, 18.314], [9.388, 3.05, 17.309], [10.73, 0.113, 21.278], [8.982, 9.496, 20.991], [7.02, 2.592, 18.134], [7.23, 9.174, 22.802], [8.981, 6.773, 20.799], [8.978, 1.523, 20.791], [7.623, 6.868, 15.894], [10.56, 0.253, 14.644], [3.733, 7.24, 15.349], [5.479, 8.027, 22.38], [9.325, 5.87, 16.865], [0.441, 9.663, 12.195], [1.979, 8.029, 22.383], [1.978, 4.25, 20.993], [3.736, 0.417, 19.214], [5.479, 9.498, 20.988], [8.979, 2.774, 22.377], [10.642, 5.495, 19.131], [8.98, 4.248, 20.991], [10.688, 0.504, 19.033], [10.978, 4.405, 17.371], [3.73, 1.482, 22.747], [3.734, 6.733, 22.756], [7.199, 7.348, 17.746], [7.229, 5.362, 21.282], [8.796, 0.27, 16.996], [1.914, 9.83, 13.548], [6.472, 1.583, 15.772], [5.477, 4.249, 20.992], [7.226, 6.734, 22.75], [7.228, 1.482, 22.745], [3.86, 4.242, 14.23], [7.77, 0.004, 14.017], [5.476, 6.774, 20.796], [3.618, 5.694, 19.249], [5.477, 1.523, 20.791], [10.726, 1.481, 22.75], [1.979, 9.498, 20.99], [3.729, 0.113, 21.276], [1.976, 6.776, 20.801], [8.635, 8.375, 11.934], [7.178, -0.376, 15.906], [8.981, 8.026, 22.382], [7.617, 3.186, 16.16], [3.728, 9.175, 22.803], [1.976, 1.526, 20.793], [5.478, 2.774, 22.377], [10.731, 9.173, 22.806], [10.727, 6.731, 22.759], [3.418, 5.372, 15.893], [10.729, 5.364, 21.285], [2.015, 1.387, 18.635], [1.978, 2.776, 22.379], [7.231, 0.111, 21.275], [3.728, 5.364, 21.284], [5.515, 1.187, 18.488], [3.544, -0.358, 15.188], [7.325, 5.446, 19.234], [7.246, 0.292, 19.184], [9.018, 6.684, 18.677], [5.511, 6.205, 18.636], [8.816, 1.499, 18.63], [7.228, 3.922, 22.805], [4.323, 7.797, 18.117], [4.974, 5.164, 17.012], [1.893, 6.026, 17.13], [7.201, 4.973, 15.438], [10.728, 3.921, 22.807], [2.257, 7.205, 18.654], [3.727, 3.922, 22.807], [5.482, -0.377, 17.18], [2.36, 8.862, 17.347], [4.193, 8.759, 16.365], [1.393, 3.192, 18.568], [1.593, 0.89, 16.684], [6.111, 8.332, 15.54], [1.925, 3.784, 15.94], [3.898, 2.138, 17.341], [1.211, 8.567, 14.946], [9.211, 1.059, 13.687], [8.811, 2.612, 14.569], [10.739, 9.407, 16.552], [3.091, 1.92, 15.452], [0.792, 7.247, 11.582]]}, "run_times": ["melt and quench of 2 cells with the learned potential PET-MAD, 64 runs (158 atoms): 1,996 to 6,061 s each on 4 vCPUs (AMD EPYC, Intel Xeon).", "r²SCAN relaxation, 128 runs (158 atoms): 222 to 3,724 s each on 16 vCPUs (AMD EPYC, Intel Xeon).", "HSE06 single point, 4 runs (158 atoms): 370 to 707 s each on 16 vCPUs (AMD EPYC, Intel Xeon)."]}